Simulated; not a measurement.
{"material": "amorphous SiO₂/largely crystalline HfO₂ with an oxide layer of 75% W and 25% Pb", "family": "dipole layers between amorphous silica and largely crystalline hafnia", "design": {"dopant": "Pb", "codopant": "W", "share": 75}, "added_cations_1e14_per_cm2": {"Pb": 1.81, "W": 5.44}, "method": "Learned potentials made this structure. NEP89 quenched the two films, and PET-MAD relaxed them, and then, with every mass set to 25 u, melted the middle of the stack at 5000 K, held it at 3200 K for 4.5 ps, cooled it to 1400 K in 9 ps and then to 100 K, and relaxed it. r²SCAN at 500 eV (PAW, Γ point, dipole correction) then relaxed it for up to 12 steps, towards 0.12 eV/Å. Atoms tagged 0 stayed where the potentials put them, and those tagged 2 moved as one body. The undoped stacks' and crystalline oxides' values were calculated beforehand in the DFT code, with the same PAW files. A threshold shift is the vacuum step of a blank, which is the same stack with a layer of HfO₂, less this stack's.", "check_against_measurements": "This method missed its check: for six elements, differences between mean shifts were 0.32 V off, where 0.25 was allowed and predicting no change gives 0.44. That supports a large change's direction, and not its size. The other quantities are unchecked. No measured shift was compared for Pb. No measured shift was compared for W.", "limits": "There is no silicon channel, gate metal or fixed charge, and the layer was put at the interface by hand. The potentials have no explicit long-range electrostatics. PET-MAD's energies favour large dipoles more than r²SCAN's do, so it probably exaggerates differences between layers. The slab's free faces can set its gap. The melt's height is fixed by an assumed volume for each oxide, which the added thickness mostly repeats.", "note": "This is one small glass. Its step scatters from glass to glass by 0.6 to 1.2 V, depending on the layer, so only the mean of many is a prediction. A state's shares are as the DFT code divides it among the atoms, and another division would give other shares.", "zero_of_the_shifts": "The blank only adds HfO₂ to HfO₂, which should shift nothing, yet its vacuum step lies 0.26 ± 0.05 V from that of the stack with no layer, for an unknown cause. So the zero of these shifts is unsure by about that much, and those from the blank were mostly more negative than the measured ones.", "threshold_shift_of_all_cells_V": {"mean": -0.523, "standard_error": 0.065, "cells": 128, "mean_from_the_stack_with_no_layer": -0.258}, "r2SCAN": {"vacuum_step_hafnia_less_silica_eV": -1.434, "slab_gap_eV": 2.675, "highest_filled_state_shares": {"Si": 0.02, "O": 0.83, "Hf": 0.0, "W": 0.01, "Pb": 0.13}, "lowest_empty_state_shares": {"Si": 0.0, "O": 0.38, "Hf": 0.03, "W": 0.59, "Pb": 0.0}, "threshold_shift_V": -0.483, "largest_force_left_eV_per_angstrom": 0.067, "dopants": {"Pb": {"effective_coordination_number": 3.23, "oxygen_bond_angstrom": 2.34, "share_of_its_oxygens_on_Si": 0.29, "share_of_its_oxygens_on_Hf": 0.14}, "W": {"effective_coordination_number": 4.52, "oxygen_bond_angstrom": 1.835, "share_of_its_oxygens_on_Si": 0.11, "share_of_its_oxygens_on_Hf": 0.56}}, "Si_O_Si_bridges": 45, "oxygens_on_one_Si": 6, "O_O_bonds": 0}, "structure_from_the_learned_potentials": {"cell_angstrom": [10.5, 10.5, 30.0], "elements": "Si Si O O Si O Si O O O O O Si O O O Si O O O O Si O O Si O O O O O Si O O O O O O Si O O Si O O O Si O O O O O O Si O Si O O O Si O Si Si O Si Si Si Si Si O Si O Si O O O O Hf O Hf O O Hf O O Hf Hf Hf O Hf Hf O Hf O O O O O O O O Hf Hf O O O Hf Hf O Hf O O O O O Hf O O Hf Hf O O O Hf O O O O O Hf O O O Hf Hf O O O O Hf Hf Hf O O O O W O W O O O O W O O W O O W O O O W O O O Pb O O O Pb O O", "tags": "1110110010101001010011110011100110001110111001110010000001111010000001102221222211111211211112222121222122122211211222111121112111222122112121211111111111111111111111111111", "positions_angstrom": [[9.136, 8.527, 11.284], [9.562, 6.135, 13.285], [9.233, 7.878, 9.771], [8.092, 8.083, 7.548], [0.944, 1.501, 9.38], [6.59, 0.225, 13.763], [3.524, 4.917, 7.573], [3.116, 3.634, 6.629], [1.762, 0.864, 10.667], [4.098, 6.416, 5.082], [4.208, 2.902, 11.139], [0.769, 2.7, 5.652], [1.113, 9.862, 10.33], [2.774, 8.664, 6.052], [2.64, 6.227, 7.215], [7.946, 1.694, 9.183], [5.498, 5.743, 5.714], [0.547, 6.586, 13.704], [1.29, 6.825, 5.126], [4.812, 10.078, 5.646], [4.792, 8.108, 9.829], [4.436, 4.292, 10.294], [8.971, 7.193, 12.177], [6.352, 1.339, 11.503], [6.309, 0.128, 5.84], [5.06, 5.32, 7.22], [6.772, 6.451, 10.643], [4.312, 5.693, 11.109], [3.364, 4.437, 9.096], [6.863, 2.955, 7.283], [2.055, 2.389, 6.609], [5.233, 1.826, 9.123], [3.857, 1.347, 14.267], [10.346, 6.828, 7.467], [1.585, 2.335, 8.167], [8.13, 5.674, 8.561], [0.377, 10.481, 8.978], [9.049, 2.888, 9.191], [8.566, 1.814, 12.787], [6.619, 6.899, 5.658], [9.253, 3.113, 13.6], [10.334, 2.444, 10.041], [8.097, 9.785, 11.634], [3.594, 10.123, 8.081], [2.75, 7.057, 5.821], [8.406, 4.005, 10.202], [5.936, 4.279, 9.666], [4.281, 0.047, 10.644], [6.418, 1.572, 5.081], [9.166, 7.465, 5.226], [9.425, 4.574, 12.79], [3.431, 10.082, 6.474], [10.021, 4.987, 5.715], [7.791, 7.989, 5.94], [2.642, 0.963, 6.111], [6.151, 4.342, 5.106], [6.517, 0.387, 7.425], [5.268, 7.016, 10.968], [2.338, 8.856, 10.024], [3.805, 9.41, 9.58], [4.981, 1.505, 10.692], [9.66, 3.036, 7.636], [7.298, 5.128, 9.829], [9.029, 7.041, 8.387], [10.364, 6.546, 5.856], [6.956, 3.012, 5.65], [6.589, 1.735, 8.31], [8.534, 3.008, 5.254], [9.867, 3.431, 6.061], [3.752, 6.658, 18.76], [7.5, 0.634, 12.423], [7.341, 9.453, 5.387], [6.059, 7.342, 24.913], [8.451, 9.09, 22.906], [3.251, 0.341, 24.861], [8.259, 4.914, 16.217], [5.73, 2.091, 23.102], [9.868, 0.337, 23.391], [6.058, 0.342, 24.913], [3.201, 9.092, 22.904], [0.294, 8.295, 18.049], [2.075, 8.719, 17.32], [8.729, 5.392, 19.729], [8.905, 2.19, 20.666], [7.261, 5.591, 20.828], [7.202, 9.09, 24.491], [9.792, 7.258, 21.356], [5.316, 2.097, 20.396], [4.617, 7.341, 23.387], [8.61, 6.306, 14.645], [8.974, 9.013, 20.722], [3.851, 4.245, 17.456], [3.502, 2.082, 19.604], [5.73, 5.59, 23.101], [3.201, 2.092, 22.904], [0.809, 0.338, 24.917], [3.201, 5.594, 22.904], [7.588, 9.88, 16.591], [8.499, 3.842, 24.865], [3.494, 5.701, 20.644], [1.954, 5.588, 24.491], [6.058, 3.842, 24.915], [0.479, 9.09, 23.103], [4.628, 9.902, 16.21], [7.204, 5.59, 24.492], [1.954, 2.089, 24.491], [7.12, 3.126, 20.647], [7.203, 2.09, 24.492], [0.809, 3.839, 24.919], [3.249, 3.841, 24.86], [4.577, 7.352, 21.338], [0.47, 9.099, 19.908], [8.45, 2.092, 22.907], [2.178, 9.066, 20.957], [7.275, 10.228, 20.35], [3.25, 7.341, 24.863], [9.866, 7.339, 23.392], [4.618, 3.842, 23.387], [8.786, 9.087, 18.695], [1.903, 6.978, 20.91], [9.954, 3.77, 21.308], [0.214, 5.689, 20.383], [0.478, 5.589, 23.105], [0.396, 6.442, 18.57], [0.442, 2.188, 19.446], [9.509, 3.679, 17.246], [0.478, 2.089, 23.106], [2.096, 2.33, 20.843], [10.019, 8.332, 16.215], [9.564, 0.397, 21.328], [0.81, 7.339, 24.916], [1.955, 9.088, 24.49], [9.866, 3.838, 23.392], [6.474, 4.679, 17.001], [8.5, 7.341, 24.866], [8.5, 0.34, 24.864], [4.939, 0.338, 21.311], [5.579, 8.98, 20.543], [4.618, 0.342, 23.388], [3.979, 8.529, 17.671], [5.729, 9.092, 23.101], [7.179, 7.618, 20.808], [8.45, 5.593, 22.906], [4.969, 5.447, 14.207], [4.991, 5.467, 17.738], [8.242, 3.549, 14.801], [5.279, 0.666, 15.054], [8.873, 8.948, 14.139], [3.323, 7.792, 14.488], [5.239, 7.678, 12.451], [7.996, 6.883, 16.882], [7.374, 10.464, 18.371], [6.426, 8.048, 14.905], [4.778, 6.9, 16.523], [0.148, 2.282, 17.601], [5.941, 8.979, 18.547], [5.656, 5.321, 19.539], [4.939, 7.163, 14.244], [1.891, 4.435, 20.444], [5.905, 1.941, 15.986], [0.204, 2.658, 14.126], [8.208, 8.27, 15.628], [1.632, 2.799, 16.83], [3.641, 9.204, 19.618], [8.546, 1.362, 18.724], [2.221, 3.303, 14.598], [10.373, 0.729, 16.902], [4.445, 3.836, 21.306], [0.14, 9.215, 11.447], [0.96, 8.669, 14.297], [1.83, 0.457, 21.312], [5.996, 1.143, 18.655]]}, "structure_after_r2SCAN": {"cell_angstrom": [10.5, 10.5, 30.0], "elements": "Si Si O O Si O Si O O O O O Si O O O Si O O O O Si O O Si O O O O O Si O O O O O O Si O O Si O O O Si O O O O O O Si O Si O O O Si O Si Si O Si Si Si Si Si O Si O Si O O O O Hf O Hf O O Hf O O Hf Hf Hf O Hf Hf O Hf O O O O O O O O Hf Hf O O O Hf Hf O Hf O O O O O Hf O O Hf Hf O O O Hf O O O O O Hf O O O Hf Hf O O O O Hf Hf Hf O O O O W O W O O O O W O O W O O W O O O W O O O Pb O O O Pb O O", "tags": "1110110010101001010011110011100110001110111001110010000001111010000001102221222211111211211112222121222122122211211222111121112111222122112121211111111111111111111111111111", "positions_angstrom": [[9.245, 8.419, 11.277], [9.923, 5.939, 13.05], [9.302, 7.868, 9.74], [8.092, 8.083, 7.548], [0.949, 1.481, 9.369], [6.884, 0.126, 13.709], [3.524, 4.917, 7.573], [3.116, 3.634, 6.629], [1.778, 0.854, 10.653], [4.098, 6.416, 5.082], [4.28, 2.901, 11.171], [0.769, 2.7, 5.652], [1.157, 9.842, 10.307], [2.774, 8.664, 6.052], [2.64, 6.227, 7.215], [7.948, 1.687, 9.179], [5.498, 5.743, 5.714], [0.926, 6.425, 13.304], [1.29, 6.825, 5.126], [4.812, 10.078, 5.646], [4.843, 8.114, 9.831], [4.464, 4.296, 10.296], [9.151, 7.005, 12.063], [6.416, 1.258, 11.489], [6.309, 0.128, 5.84], [5.06, 5.32, 7.22], [6.812, 6.439, 10.65], [4.345, 5.706, 11.097], [3.384, 4.427, 9.101], [6.863, 2.955, 7.283], [2.055, 2.389, 6.609], [5.243, 1.822, 9.136], [4.003, 0.932, 14.037], [10.346, 6.828, 7.467], [1.585, 2.335, 8.167], [8.13, 5.674, 8.561], [0.404, 10.455, 8.964], [9.055, 2.879, 9.186], [8.78, 1.681, 12.532], [6.619, 6.899, 5.658], [9.586, 2.909, 13.331], [10.336, 2.416, 10.031], [8.167, 9.643, 11.574], [3.594, 10.123, 8.081], [2.75, 7.057, 5.821], [8.418, 3.996, 10.198], [5.953, 4.274, 9.653], [4.298, 0.045, 10.65], [6.418, 1.572, 5.081], [9.166, 7.465, 5.226], [9.782, 4.381, 12.563], [3.431, 10.082, 6.474], [10.021, 4.987, 5.715], [7.791, 7.989, 5.94], [2.642, 0.963, 6.111], [6.151, 4.342, 5.106], [6.517, 0.387, 7.425], [5.316, 7.023, 10.976], [2.385, 8.841, 10.02], [3.845, 9.407, 9.575], [5.031, 1.487, 10.708], [9.66, 3.036, 7.636], [7.313, 5.119, 9.827], [9.029, 7.041, 8.387], [10.364, 6.546, 5.856], [6.956, 3.012, 5.65], [6.589, 1.735, 8.31], [8.534, 3.008, 5.254], [9.867, 3.431, 6.061], [4.406, 6.416, 18.627], [7.649, 0.543, 12.298], [7.341, 9.453, 5.387], [6.758, 7.071, 24.727], [9.151, 8.82, 22.72], [3.951, 0.07, 24.674], [8.79, 4.641, 16.034], [6.429, 1.821, 22.916], [10.568, 0.067, 23.205], [6.758, 0.071, 24.727], [3.901, 8.822, 22.717], [0.84, 8.054, 17.818], [2.645, 8.505, 17.219], [9.388, 5.06, 19.626], [9.539, 1.92, 20.464], [7.882, 5.327, 20.663], [7.902, 8.82, 24.304], [10.465, 6.996, 21.176], [5.928, 1.846, 20.225], [5.316, 7.071, 23.2], [9.106, 6.054, 14.496], [9.619, 8.739, 20.532], [4.393, 3.965, 17.466], [4.092, 1.842, 19.519], [6.429, 5.32, 22.915], [3.9, 1.822, 22.718], [1.509, 0.067, 24.73], [3.9, 5.324, 22.718], [8.124, 9.606, 16.427], [9.199, 3.571, 24.679], [4.141, 5.427, 20.49], [2.654, 5.318, 24.305], [6.758, 3.572, 24.729], [1.179, 8.819, 22.917], [5.104, 9.606, 16.044], [7.903, 5.32, 24.305], [2.654, 1.818, 24.305], [7.766, 2.835, 20.47], [7.903, 1.819, 24.305], [1.508, 3.568, 24.733], [3.949, 3.57, 24.673], [5.297, 7.032, 21.159], [1.086, 8.826, 19.708], [9.15, 1.822, 22.721], [2.758, 8.795, 20.8], [7.908, 9.944, 20.167], [3.95, 7.071, 24.676], [10.566, 7.068, 23.205], [5.317, 3.571, 23.201], [9.385, 8.818, 18.501], [2.558, 6.705, 20.782], [10.705, 3.417, 21.114], [0.88, 5.428, 20.201], [1.178, 5.318, 22.918], [1.014, 6.216, 18.409], [1.083, 1.901, 19.161], [10.016, 3.317, 17.002], [1.178, 1.819, 22.92], [2.594, 2.046, 20.652], [10.522, 7.944, 15.991], [10.202, 0.134, 21.133], [1.51, 7.068, 24.73], [2.655, 8.817, 24.304], [10.566, 3.568, 23.206], [6.949, 4.385, 16.661], [9.199, 7.071, 24.68], [9.2, 0.069, 24.678], [5.612, 0.076, 21.129], [6.218, 8.706, 20.384], [5.318, 0.072, 23.202], [4.528, 8.26, 17.566], [6.429, 8.821, 22.914], [7.855, 7.349, 20.62], [9.15, 5.322, 22.72], [5.267, 5.273, 13.936], [5.574, 5.179, 17.565], [8.658, 3.329, 14.598], [5.481, 0.469, 14.898], [9.325, 8.735, 13.998], [3.612, 7.502, 14.54], [5.358, 7.673, 12.46], [8.466, 6.611, 16.748], [7.962, 10.191, 18.2], [6.913, 7.741, 14.717], [5.283, 6.636, 16.351], [0.688, 1.929, 17.334], [6.532, 8.728, 18.386], [6.383, 5.061, 19.263], [5.245, 6.958, 14.229], [2.556, 4.175, 20.262], [5.911, 1.826, 15.824], [0.532, 2.366, 13.781], [8.653, 7.97, 15.452], [2.115, 2.464, 16.473], [4.255, 8.927, 19.51], [9.172, 1.077, 18.525], [2.576, 2.957, 14.175], [10.942, 0.338, 16.699], [5.206, 3.65, 21.121], [0.217, 9.163, 11.431], [1.33, 8.465, 14.039], [2.435, 0.182, 21.187], [6.61, 0.904, 18.476]]}, "run_times": ["melt and quench of 2 cells with the learned potential PET-MAD, 64 runs (172 atoms): 2,232 to 5,396 s each on 4 vCPUs (AMD EPYC, Intel Xeon).", "r²SCAN relaxation, 128 runs (172 atoms): 120 to 1,000 s each on 16 vCPUs (AMD EPYC, Intel Xeon).", "HSE06 single point, 4 runs (172 atoms): 479 to 562 s each on 16 vCPUs (AMD EPYC)."]}